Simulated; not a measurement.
{"film": "Mo", "face": "Mo(110)", "precursor": "MoO2(acac)2", "co_reactants": ["HCHO"], "abbreviations": {"Hacac": "acetylacetone (enol), C5H8O2", "acac": "acetylacetonate, C5H7O2"}, "about": "A calculated cycle of thermal atomic layer deposition (ALD), in growth on one face of the film itself, so it says nothing of nucleation on another material. Its values are calculated, and use a measurement only where they say so. The precursor and the process may never have been tried, and volatility wasn't calculated. * marks an adsorbed species, (g) a gas and (s) a solid. Formulas show which atoms are joined, and no multiple bonds.", "caveat": "In rev-vdW-DF2's tests of this slab with Cl, CO and an adatom, a finer k-mesh than the energies' moved an energy of adsorption by up to 0.03 eV (1.5%), a wider cell (where the site was the same) by 0.02 eV (0.8%), and more held layers by 0.02 eV (0.9%), where the percentages are of those energies' mean size.", "series": ["Thermal ALD on Mo(110) with HCHO, in which the metal's precursor changes", "Thermal ALD on Mo(110) from MoO2(acac)2, in which the co-reactant changes", "Thermal ALD from MoO2(acac)2 and HCHO, in which the film or its face changes"], "conditions": "MoO2(acac)2 at 10 Pa for 2 s, then HCHO at 100 Pa for 10 s, each followed by 5 s in vacuum.", "method": {"slab": "The slab was cut from the crystal at rev-vdW-DF2's lattice (a = 3.149 Å), and is 6.7 Å thick, with its lowest 50% of atoms held.", "dft": "Plane-wave PAW DFT in our DFT code. Each adsorbed fragment and each step was calculated alone on a slab about 11 to 14 Å wide. Learned potentials proposed poses and paths, and rev-vdW-DF2 gave the structures and the adsorbates' harmonic vibrations. r²SCAN+rVV10, optB88-vdW and RPBE are single points on those. optB88-vdW is close kin to rev-vdW-DF2, so their agreement shows little. RPBE has no dispersion, and can leave a molecule unbound on those structures, which acts as a false barrier to its landing, so its kinetics means little for bulky precursors.", "network": "The steps were listed by rule: the loss of each ligand, the scissions of small fragments, chosen transfers of H and of ligands, and the ways to volatile products. A step outside that list may be faster. A metal complex or silane that any of our cycles doses is taken only in the pose in which it lands, even where a step makes it on the face. Some have a form that is lower by 0.2 to about 2 eV, so such a step can be far too slow. A larger ligand breaks down only by the one or two routes that a rough search with the learned potential PET-MAD found easiest, and takes H in one order. That choice matters: for one Ru precursor, adding other cycles' carbon fragments cut the growth 7 to 600 times, and the precursor's own deposition thousands of times.", "rates": "Harmonic transition-state theory, on the adsorbates' own modes less a saddle's lowest, with those under 50 cm⁻¹ raised to that, and ideal gases with their full entropy. There's no tunnelling, and equivalent paths count once. Diffusion and a molecule's landing in its adsorbed state are assumed to have no barrier. An atom joins or leaves a solid, with no barrier, as a bare adatom. On a flat face a lone one usually lies well above the solid, so the last ligand may leave more easily at a real step or island. A metal atom can also do so with one of the face's O, as at a kink, and in a further run with one halogen. Either can give etching, which may or may not be real. Where DFT's layers of a compound film's own elements, or of Al or Zn, gather into islands, atoms also pass straight between those and the solids, which can speed etching as well as growth, though a step's values are a lone adatom's. Other atoms first have to leave theirs.", "simulation": "Our own mean-field rate equations, with 15 sites a nm² and nothing fitted to measurements, ran from the clean face for up to 100 cycles. Residues can go on building up for thousands, so even a growth that isn't marked as still changing may later fall, or stop. By-products never return, one with a metal, Si or B but no C or H leaves no faster than its vapour pressure in that functional allows (where it isn't also a reactant, and the calculated solids and 100 Pa of O2 can make it up; RPBE's is often many powers of ten above the others', and can give false etching), and the face keeps its structure. In a cycle, residues stay on top and block the face, and a solid that their chemical potentials favour is only noted. The precursor was also run by itself, on the steps that all its cycles on this face share, and once more with its metal's carbides, nitrides, oxides and phosphides free to grow and one atomic layer of the film within reach. Any carbon of its own can also become graphite, with no barrier, in a third such run, and in no other. In those three its own O, and its N except on a nitride, are crowded as its other fragments are. No other solid has a surface of its own, so the model can miss the growth of an oxide that ends a real window. The cycles ended sooner only where they repeated exactly, or were very slow to integrate. Any others are marked as still changing if their deposit varied by over 5% plus 0.005 atoms a nm² in the last 30, unless they swing. A swing's mean can depend on the time steps. Bare foreign adatoms that are under 1e-20 a site name no solid, unless the face also holds islands of them, or bare carbon chains.", "crowding": "A fragment's binding weakens as in DFT's layers of it, or of one with the same two or more atoms other than H, and steeply beyond the densest, which a small cell can make too sharp for a large ligand. Any other, and NH3, is raised by the layer's spreading pressure times its van der Waals footprint, and if it's volatile by at most its binding. Any attraction in DFT's layers is left out, unless single atoms gather into islands. A gas with a calculated vapour pressure counts as volatile above 1e-4 Pa, a sharp switch that can itself start or stop the growth. Only this cycle's own layers lend their curves, so another cycle on this face may crowd the same fragment differently. A molecule that may lie on top of the layer takes almost no room, so one that evaporates slowly can pile up past a layer. A metal complex's saddle is raised as its reactants are, and any other by the mean of its two sides. There are no hydrogen bonds between unlike species, so NH3 and H2O are hindered too much. In 5678 of our rev-vdW-DF2 calculations of a fragment or a saddle in a layer of another, made after this rule was chosen, the mean rise was 0.52 eV, and 0.80 eV by this rule, whose mean error was 0.50 eV (77% of the rises' mean size). 40% of those layers were of O, CO, Cl or F, and 75% on pure metals. A full layer can jam, since a step's products need their whole size in it, which can give a false lack of growth. Growth can be very sensitive to those sizes: making one residue 7% smaller cut one cycle's a hundredfold, and giving fragments that differ only in H their own sizes, in place of one, moved some onsets by over 200 K, in several functionals alike. The model also assumes that H crowds only H, that bare metal atoms crowd only each other, that a co-reactant's own O, N, halogen, Si, B, Al or Zn species crowd only each other (but for O beside a halide or oxide precursor), and that all the rest crowd each other. In DFT's layers those groups do crowd each other. The assumption stands in for a real layer's defects and for reactions on top of it, so the groups' amounts can add up to more than a real face holds. One further run has a single group. Where a layer was calculated in two cells, and its lone fragment binds more strongly in the wider one than in the narrower, that gain is left out, as is any smaller repulsion."}, "checks_against_measurements": ["This model missed our pass mark against published processes (70% of each outcome right, and temperatures within 50 K, better than guessing their median and 75% in order). So did an earlier version, whose cases guided its changes. It ran at its own doses, on flat faces, and is fitted to no case, but wasn't built blind to any. Growth counted, self-limited or not, at any temperature that the paper tried, unless one foreign solid stayed favoured. The figures are rev-vdW-DF2's. Its new cases are too few for a pass. Of 6 processes that grew the metal, it grew it in 3, but all of those are just old cases with one more dose. In 6 that grew an oxide or a nitride, it grew no metal, but nothing else either. For 7 precursors, its temperatures of decomposition were a mean 219 K from the published ones (42% of the absolute temperature; +162 K with its sign), or 120 K (23%; +40 K) if their carbon can become graphite, against 85 K for guessing their median. Many of the published ones are only upper bounds, and one is disputed. On the old cases, which are no test of the changes, it grew the metal in 19 of the 24 that did (RPBE in 4, and rev-vdW-DF2 in 2 if every adsorbate crowds every other), and wrongly in 3 of the 11 that didn't. It was off by 78 K (16%; +58 K) in 18 lowest reported temperatures of growth, against 47 K for guessing, and by 267 K (50%; +255 K) in 8 of decomposition, or 126 K (24%; +37 K) with graphite, against 86 K. Temperatures outside 50 to 650 °C count as those ends, and without graphite 9 of the 15 precursors didn't decompose below 650 °C. Most of the processes that grew the metal burn the ligands of Ru, Rh or Ir, and none confirms the model's growth from a chloride, or of a silicide or an aluminide.", "Every one was too far uphill in every method, so the methods' spread doesn't show this error. VASP repeated three of them in all but RPBE, and was a further 0.05 to 0.36 eV uphill (2% to 13% of the error). In rev-vdW-DF2, 93 differences between them of over 0.3 eV (5.1 on average) were 15% off, and 95% had the right sign. So rev-vdW-DF2 missed our pass mark (0.5 eV and 15%). For 3 that burn two precursors' ligands, the mean absolute error was 5.53 eV (8.9% of the mean size) in rev-vdW-DF2, 4.46 (7.1%) in r²SCAN+rVV10, 5.67 (9.1%) in optB88-vdW and 4.88 (7.8%) in RPBE. So rev-vdW-DF2 missed our pass mark (the same).", "Against 15 barriers of small molecules on Ru, Rh, Ir and NiAl, derived from measurements (three are those of functionals that match molecular beams, one of them RPBE), the mean absolute error was 0.41 eV (46% of the mean size) in rev-vdW-DF2, 0.50 (55%) in r²SCAN+rVV10, 0.35 (39%) in optB88-vdW and 0.16 (18%) in RPBE. On average rev-vdW-DF2 put the 7 from the gas 0.56 eV (77%) too low, the 5 splittings on the surface 0.29 eV (31%) too low and the 3 recombinations 0.28 eV (22%) too high. In rev-vdW-DF2, 29 differences between them of over 0.2 eV (0.87 on average) were 58% off, and 86% had the right sign. So rev-vdW-DF2 missed our pass mark (0.2 eV and 25%, with differences under 50% off and 85% right in sign). RPBE met it. Trends between faces are barely tested. No measured case had a halogen, a precursor or a large ligand, or was on Mo or a silicide.", "Against 9 binding energies of H, O and small molecules on Ru, Rh and Ir, derived from measurements, the mean absolute error was 0.33 eV (29% of the mean size) in rev-vdW-DF2, 0.49 (43%) in r²SCAN+rVV10, 0.33 (29%) in optB88-vdW and 0.29 (25%) in RPBE. In rev-vdW-DF2, all of them were too strong. RPBE's error is mostly that of NH₃ and two alkanes, which it binds too weakly or not at all. In rev-vdW-DF2, 7 differences between them of over 0.2 eV (0.61 on average) were 25% off, and 100% had the right sign. So rev-vdW-DF2 missed our pass mark (0.2 eV and 25%, with differences under 50% off and 85% right in sign). Trends between faces are barely tested. No measured case had a halogen, a precursor or a large ligand, or was on Mo or a compound."], "this_network": {"fragments": 97, "steps": {"with a saddle": 176, "with no saddle on their lowest proposed path": 1, "with an estimated top": 8}, "layers": 11}, "how_steps_are_given": "Each functional's list is the reaction energy and the barrier (electronic, in eV), and log10 of the rate constant per second at 200, 300 and 400 °C. All are for the bare face, and count from reactants that lie apart, so crowding changes them. A rate is the constant times each reactant's coverage, and a landing's is for one site at its dose's pressure. The bonds and the prefactor are rev-vdW-DF2's, and the prefactor goes with the electronic barrier at 300 °C. The lists of fastest steps rank only scissions, chosen transfers and desorption, and not additions or most other reverse steps, which may be faster.", "cycle": {"simulation": "rev-vdW-DF2's at 600 °C", "outcome": "self-limited growth", "its last cycle's balance for each Mo atom, to two figures, without traces but with side reactions, which an endless supply of gas can make huge": "MoO2(acac)2(g) + 140000 HCHO(g) → Mo(s) + 2 C2H2(g) + 140000 CO(g) + 140000 H2(g)", "route": "One closed route along that cycle's net flows, for one unit of Mo. Others run beside it, so its net reaction needn't be the balance.", "net": {"reaction": "MoO2(acac)2(g) + 4 HCHO(g) → Mo(s) + 2 C2H2(g) + 10 CO(g) + 9 H2(g)", "electronic energy, and free energy at 200, 300 and 400 °C with each gas at 1 bar, in eV": {"rev-vdW-DF2": [16.9, 3.88, 1.65, -0.6], "r²SCAN+rVV10": [18.31, 5.29, 3.06, 0.81], "optB88-vdW": [16.49, 3.47, 1.24, -1.01], "RPBE": [14.52, 1.5, -0.74, -2.98]}, "agreement": "The functionals disagree on the sign at 300 °C, where they differ by up to 3.80 eV, or 227% of its mean size.", "by_other_methods": {"about": "Enthalpy at 298 K, partly from measurement. The gases and the solid's free atoms are in each method, in Gaussians, with rev-vdW-DF2's vibrations. The atoms condense by their elements' measured enthalpies of sublimation (CRC Handbook, 2000), and a compound forms from its elements in rev-vdW-DF2. It has no spin–orbit coupling, whose lowering of a heavy atom would put deposition further downhill. No rate or simulation uses it. Against the tabulated enthalpies of 12 reductions of gaseous halides and oxides by H₂, the mean absolute error was 0.46 eV (20% of the mean size) in ωB97M-V, 0.55 (23%) in ωB97M(2) and 0.35 (15%) in CCSD(T). So ωB97M-V missed our pass mark (0.5 eV and 15%). On the 26 reactions by which the slabs' methods were checked, the mean absolute error was 0.72 eV (21% of the mean size) in ωB97M-V, 0.85 (25%) in ωB97M(2) and 0.32 (9.4%) in CCSD(T). On the 3 that burn ligands, the mean absolute error was 1.68 eV (2.7% of the mean size) in ωB97M-V, 1.68 (2.7%) in ωB97M(2) and 0.32 (2.1%) in CCSD(T) (on the 1 that gave a value). No scored case had Rh or Ir.", "enthalpy_at_25_°C_eV": {"CCSD(T)": 10.25, "ωB97M-V": 10.54, "ωB97M(2)": 11.13}}}, "doses": [{"dose": "MoO2(acac)2", "sum": "MoO2(acac)2(g) + 4 O* → Mo(s) + 10 CO(g) + 7 H2(g)", "steps": [{"step": "MoO2(acac)2(g) → MoO2(acac)2*", "rev-vdW-DF2": [-6.0, 0.0, 3.7, 3.6, 3.6], "r²SCAN+rVV10": [-6.67, 0.0, 3.7, 3.6, 3.6], "optB88-vdW": [-5.95, 0.0, 3.7, 3.6, 3.6], "RPBE": [-2.74, 0.0, 3.7, 3.6, 3.6]}, {"step": "MoO2(acac)2* → MoO2(CH3C(O)CC(CH3)O)(acac)* + H*", "rev-vdW-DF2": [7.8, 8.7, 9.3], "r²SCAN+rVV10": [-1.36, 0.68, 6.9, 7.9, 8.6], "optB88-vdW": [-0.97, 0.68, 6.9, 7.9, 8.7], "RPBE": [0.07, 0.7, 6.6, 7.7, 8.5], "bonds_at_the_saddle": "C–H 1.57 Å", "log10_prefactor": 13.9}, {"step": "MoO2(CH3C(O)CC(CH3)O)(acac)* → MoO2(acac)* + CH3C(O)CC(CH3)O*", "rev-vdW-DF2": [-0.93, 0.7, 6.0, 7.3, 8.3], "r²SCAN+rVV10": [-0.88, 0.92, 3.7, 5.4, 6.6], "optB88-vdW": [-0.82, 0.63, 6.7, 7.9, 8.8], "RPBE": [-1.14, 0.24, 10.9, 11.4, 11.7], "bonds_at_the_saddle": "Mo–O 3.18 Å", "log10_prefactor": 13.5}, {"step": "MoO2(acac)* → MoO(acac)* + O*", "rev-vdW-DF2": [-0.91, 0.22, 10.4, 10.9, 11.3], "r²SCAN+rVV10": [-0.95, 0.3, 9.6, 10.2, 10.7], "optB88-vdW": [-1.0, 0.12, 11.5, 11.8, 12.0], "RPBE": [-1.32, 0.0, 13.0, 13.1, 13.1], "bonds_at_the_saddle": "Mo–O 2.63 Å", "log10_prefactor": 12.9}, {"step": "MoO(acac)* → MoO* + acac*", "rev-vdW-DF2": [0.57, 0.98, 2.5, 4.3, 5.6], "r²SCAN+rVV10": [0.58, 1.04, 1.8, 3.7, 5.1], "optB88-vdW": [0.51, 0.91, 3.1, 4.8, 6.0], "RPBE": [0.62, 1.09, 1.2, 3.3, 4.7], "bonds_at_the_saddle": "Mo–O 2.86 Å", "log10_prefactor": 12.9}, {"step": "acac* → CH3C(O)CC(CH3)O* + H*", "rev-vdW-DF2": [-0.52, 0.48, 9.3, 10.0, 10.5], "r²SCAN+rVV10": [-0.54, 0.42, 10.0, 10.6, 11.0], "optB88-vdW": [-0.47, 0.6, 8.1, 9.0, 9.6], "RPBE": [-0.58, 0.58, 8.3, 9.2, 9.8], "bonds_at_the_saddle": "C–H 1.56 Å", "log10_prefactor": 14.3}, {"step": "CH3C(O)CC(CH3)O* → CH3C(O)CC(CH2)O* + H*", "times": "2", "rev-vdW-DF2": [0.65, 6.6, 7.6, 8.3], "r²SCAN+rVV10": [-0.31, 0.61, 7.1, 8.0, 8.6], "optB88-vdW": [-0.15, 0.73, 5.9, 7.0, 7.8], "RPBE": [0.01, 0.84, 4.6, 6.0, 6.9], "bonds_at_the_saddle": "C–H 1.45 Å", "log10_prefactor": 13.4}, {"step": "CH3C(O)CC(CH2)O* → CH3C(O)CC(CH)O* + H*", "times": "2", "rev-vdW-DF2": [-0.21, 0.84, 5.2, 6.5, 7.4], "r²SCAN+rVV10": [-0.36, 0.84, 5.3, 6.5, 7.4], "optB88-vdW": [-0.07, 0.99, 3.6, 5.2, 6.3], "RPBE": [0.0, 0.99, 3.6, 5.2, 6.3], "bonds_at_the_saddle": "C–H 1.62 Å", "log10_prefactor": 13.9}, {"step": "CH3C(O)CC(CH)O* → CH2C(O)CC(CH)O* + H*", "times": "2", "rev-vdW-DF2": [0.01, 0.87, 5.1, 6.4, 7.4], "r²SCAN+rVV10": [-0.07, 0.91, 4.7, 6.1, 7.1], "optB88-vdW": [0.07, 0.96, 4.2, 5.7, 6.7], "RPBE": [0.18, 1.0, 3.7, 5.3, 6.4], "bonds_at_the_saddle": "C–H 1.51 Å", "log10_prefactor": 14.1}, {"step": "CH2C(O)CC(CH)O* → CH2C(O)CC(C)O* + H*", "times": "2", "rev-vdW-DF2": [-0.36, 5.1, 6.4, 7.3], "r²SCAN+rVV10": [-0.43, 0.86, 4.4, 5.8, 6.9], "optB88-vdW": [-0.36, 0.82, 4.8, 6.2, 7.1], "RPBE": [-0.34, 0.81, 4.9, 6.3, 7.2], "bonds_at_the_saddle": "C–H 1.52 Å", "log10_prefactor": 13.4}, {"step": "CH2C(O)CC(C)O* → CH2C(C)O* + CCO*", "times": "2", "rev-vdW-DF2": [-0.4, 0.64, 7.0, 8.2, 9.1], "r²SCAN+rVV10": [-0.35, 0.83, 5.0, 6.5, 7.6], "optB88-vdW": [-0.44, 7.6, 8.7, 9.5], "RPBE": [-0.71, 0.3, 10.7, 11.2, 11.7], "bonds_at_the_saddle": "C–C 1.93 Å", "log10_prefactor": 13.8}, {"step": "CH2C(C)O* → CHC(C)O* + H*", "times": "2", "rev-vdW-DF2": [0.09, 1.0, 4.0, 5.5, 6.7], "r²SCAN+rVV10": [0.02, 1.05, 3.5, 5.2, 6.3], "optB88-vdW": [0.2, 1.1, 2.9, 4.6, 5.9], "RPBE": [0.22, 1.14, 2.5, 4.4, 5.6], "bonds_at_the_saddle": "C–H 1.67 Å", "log10_prefactor": 14.4}, {"step": "CHC(C)O* → CCO* + CH*", "times": "2", "rev-vdW-DF2": [-0.78, 0.52, 7.9, 8.9, 9.5], "r²SCAN+rVV10": [-0.86, 0.51, 8.0, 8.9, 9.6], "optB88-vdW": [-0.8, 0.52, 7.9, 8.8, 9.5], "RPBE": [-0.98, 0.49, 8.2, 9.1, 9.7], "bonds_at_the_saddle": "C–C 1.98 Å", "log10_prefactor": 13.4}, {"step": "CCO* → CO* + C*", "times": "4", "rev-vdW-DF2": [-0.3, 0.84, 4.9, 6.4, 7.5], "r²SCAN+rVV10": [-0.37, 0.89, 4.4, 6.1, 7.2], "optB88-vdW": [-0.3, 5.4, 6.9, 7.9], "RPBE": [-0.23, 0.64, 7.0, 8.2, 9.1], "bonds_at_the_saddle": "C–C 1.78 Å", "log10_prefactor": 13.9}, {"step": "MoO* → Mo(s) + O*, as at a kink, with no saddle by assumption", "reaction_energy_eV": {"rev-vdW-DF2": -1.58, "r²SCAN+rVV10": -1.63, "optB88-vdW": -1.51, "RPBE": -1.52}}, {"step": "CH* → C* + H*", "times": "2", "rev-vdW-DF2": [-0.01, 1.11, 2.3, 4.2, 5.5], "r²SCAN+rVV10": [-0.03, 1.18, 1.5, 3.5, 4.9], "optB88-vdW": [0.04, 1.17, 1.6, 3.6, 5.0], "RPBE": [0.16, 1.24, 0.9, 3.0, 4.5], "bonds_at_the_saddle": "C–H 1.53 Å", "log10_prefactor": 13.9}, {"step": "C* + O* → CO*", "times": "6", "rev-vdW-DF2": [1.73, 2.56, -13.8, -9.0, -5.7], "r²SCAN+rVV10": [1.88, 2.79, -16.1, -11.0, -7.4], "optB88-vdW": [1.71, 2.54, -13.5, -8.8, -5.5], "RPBE": [1.4, 2.42, -12.3, -7.8, -4.7], "bonds_at_the_saddle": "C–O 1.88 Å", "log10_prefactor": 13.5}, {"step": "CO* → CO(g)", "times": "10", "rev-vdW-DF2": [1.97, 1.97, -4.7, -1.1, 1.4], "r²SCAN+rVV10": [2.17, 2.17, -6.7, -2.8, -0.1], "optB88-vdW": [1.91, 1.91, -4.0, -0.5, 1.8], "RPBE": [1.45, 1.45, 0.9, 3.5, 5.3], "log10_prefactor": 16.2}, {"step": "2 H* → H2*, with no saddle by assumption", "times": "7", "note": "Many starts of H2* fell apart as they relaxed on the learned potential PET-MAD, so the simulation lets it split and rejoin with no saddle, beside any path that has one. DFT didn't test that.", "reaction_energy_eV": {"rev-vdW-DF2": 1.01, "r²SCAN+rVV10": 1.13, "optB88-vdW": 0.99, "RPBE": 0.95}}, {"step": "H2* → H2(g)", "times": "7", "rev-vdW-DF2": [0.4, 0.4, 10.5, 11.1, 11.6], "r²SCAN+rVV10": [0.49, 0.49, 9.5, 10.3, 10.9], "optB88-vdW": [0.35, 0.35, 11.0, 11.6, 11.9], "RPBE": [0.21, 0.21, 12.6, 12.8, 13.0], "log10_prefactor": 14.7}]}, {"dose": "HCHO", "sum": "4 HCHO(g) → 2 C2H2(g) + 2 H2(g) + 4 O*", "steps": [{"step": "HCHO(g) → HCHO*", "times": "4", "rev-vdW-DF2": [-2.39, 0.0, 5.2, 5.1, 5.1], "r²SCAN+rVV10": [-2.68, 0.0, 5.2, 5.1, 5.1], "optB88-vdW": [-2.33, 0.0, 5.2, 5.1, 5.1], "RPBE": [0.0, 5.2, 5.1, 5.1]}, {"step": "HCHO* → CH2* + O*", "times": "4", "rev-vdW-DF2": [-1.52, 0.41, 9.3, 10.0, 10.5], "r²SCAN+rVV10": [-1.65, 0.47, 8.7, 9.5, 10.1], "optB88-vdW": [-1.54, 0.39, 9.5, 10.1, 10.6], "RPBE": [-1.5, 0.42, 9.1, 9.9, 10.4], "bonds_at_the_saddle": "C–O 1.90 Å", "log10_prefactor": 13.6}, {"step": "CH2* → CH* + H*", "times": "4", "rev-vdW-DF2": [-0.77, 0.17, 11.3, 11.5, 11.6], "r²SCAN+rVV10": [-0.85, 0.16, 11.4, 11.5, 11.7], "optB88-vdW": [-0.77, 0.2, 11.0, 11.2, 11.4], "RPBE": [-0.75, 0.18, 11.2, 11.4, 11.5], "bonds_at_the_saddle": "C–H 1.51 Å", "log10_prefactor": 13.0}, {"step": "CH* → C* + H*", "times": "2", "values": "as above"}, {"step": "CH* + C* → CHC*", "times": "2", "rev-vdW-DF2": [0.0, 1.32, -1.2, 1.3, 3.0], "r²SCAN+rVV10": [0.08, 1.4, -2.0, 0.6, 2.4], "optB88-vdW": [-0.02, 1.29, -0.8, 1.6, 3.3], "RPBE": [-0.1, 1.2, 0.1, 2.4, 3.9], "bonds_at_the_saddle": "C–C 2.05 Å", "log10_prefactor": 12.9}, {"step": "CHC* + H* → C2H2*", "times": "2", "rev-vdW-DF2": [0.03, 1.1, 2.0, 4.1, 5.5], "r²SCAN+rVV10": [0.08, 1.2, 1.0, 3.2, 4.8], "optB88-vdW": [0.01, 1.11, 1.9, 4.0, 5.4], "RPBE": [-0.01, 1.1, 2.0, 4.1, 5.5], "bonds_at_the_saddle": "C–H 1.69 Å", "log10_prefactor": 13.8}, {"step": "C2H2* → C2H2(g)", "times": "2", "rev-vdW-DF2": [4.13, 4.13, -26.5, -18.9, -13.6], "r²SCAN+rVV10": [4.46, 4.46, -30.1, -21.9, -16.1], "optB88-vdW": [3.98, 3.98, -24.9, -17.6, -12.5], "RPBE": [3.41, 3.41, -18.9, -12.6, -8.2], "log10_prefactor": 17.4}, {"step": "2 H* → H2*, with no saddle by assumption", "times": "2", "values": "as above"}, {"step": "H2* → H2(g)", "times": "2", "values": "as above"}]}]}, "competing_reactions": {"fastest_steps_of_each_reactant_and_ligand": {"MoO2(acac)2*": [{"step": "MoO2(acac)2* → MoO2(acac)* + acac*", "rev-vdW-DF2": [0.04, 12.0, 12.1, 12.2], "r²SCAN+rVV10": [-1.7, 0.09, 11.5, 11.7, 11.8], "optB88-vdW": [-1.32, 0.04, 12.1, 12.2, 12.3], "RPBE": [-0.49, 0.23, 10.1, 10.5, 10.8], "bonds_at_the_saddle": "Mo–O 2.63 Å", "log10_prefactor": 12.5}, {"step": "MoO2(acac)2* → MoO(acac)2* + O*", "rev-vdW-DF2": [10.6, 10.9, 11.2], "r²SCAN+rVV10": [-1.76, 0.24, 10.1, 10.5, 10.8], "optB88-vdW": [-1.47, 0.2, 10.5, 10.8, 11.1], "RPBE": [-0.64, 0.46, 7.7, 8.5, 9.1], "bonds_at_the_saddle": "Mo–O 2.32 Å", "log10_prefactor": 12.6}, {"step": "MoO2(acac)2* → MoO2(CH3C(O)CC(CH3)O)(acac)* + H*", "values": "as above"}, {"step": "MoO2(acac)2* → MoO2(acac)2(g)", "rev-vdW-DF2": [6.0, 6.0, -42.7, -31.5, -23.7], "r²SCAN+rVV10": [6.67, 6.67, -49.8, -37.4, -28.7], "optB88-vdW": [5.95, 5.95, -42.2, -31.1, -23.3], "RPBE": [2.74, 2.74, -8.0, -2.9, 0.7], "log10_prefactor": 21.3}], "HCHO*": [{"step": "HCHO* → HCO* + H*", "rev-vdW-DF2": [-0.46, 0.41, 9.9, 10.5, 10.9], "r²SCAN+rVV10": [-0.49, 0.43, 9.7, 10.3, 10.8], "optB88-vdW": [-0.44, 0.43, 9.6, 10.3, 10.7], "RPBE": [-0.42, 0.42, 9.8, 10.4, 10.8], "bonds_at_the_saddle": "C–H 1.62 Å", "log10_prefactor": 14.1}, {"step": "HCHO* → CH2* + O*", "values": "as above"}, {"step": "HCHO* → HCHO(g)", "rev-vdW-DF2": [2.39, 2.39, -7.8, -3.4, -0.4], "r²SCAN+rVV10": [2.68, 2.68, -10.8, -5.9, -2.5], "optB88-vdW": [2.33, 2.33, -7.1, -2.9, 0.0], "RPBE": [1.0, 3.8, 5.8], "log10_prefactor": 17.6}], "acac*": [{"step": "acac* → CH3CCHC(CH3)O* + O*", "rev-vdW-DF2": [-1.75, 0.35, 10.2, 10.7, 11.1], "r²SCAN+rVV10": [-1.87, 0.32, 10.5, 11.0, 11.3], "optB88-vdW": [-1.69, 0.42, 9.4, 10.1, 10.6], "RPBE": [0.46, 9.0, 9.7, 10.2], "bonds_at_the_saddle": "C–O 1.85 Å", "log10_prefactor": 13.8}, {"step": "acac* → CH3C(O)CC(CH3)O* + H*", "values": "as above"}, {"step": "acac* → CH3C(CH)O* + CH3CO*", "rev-vdW-DF2": [-0.4, 0.47, 8.3, 9.2, 9.8], "r²SCAN+rVV10": [-0.48, 0.45, 8.5, 9.3, 9.8], "optB88-vdW": [-0.31, 0.49, 8.1, 9.0, 9.6], "RPBE": [-0.47, 0.41, 8.9, 9.7, 10.2], "bonds_at_the_saddle": "C–C 1.96 Å", "log10_prefactor": 13.3}]}, "the_precursor_alone": {"about": "One dose and purge of the precursor on the clean face at 400 °C, in rev-vdW-DF2's simulation.", "gases_given_off_less_taken_up_per_nm2": {"H2(g)": 6.5, "MoO2(acac)2(g)": -0.93, "CO(g)": 0.32}, "left_on_each_nm2": {"O*": 5.2, "C2*": 4.1, "C*": 0.69}, "one_of_its_routes": "MoO2(acac)2(g) → Mo(s) + 7 H2(g) + 5 C2* + 6 O*", "steps": [{"step": "MoO2(acac)2(g) → MoO2(acac)2*", "values": "as above"}, {"step": "MoO2(acac)2* → MoO2(acac)* + acac*", "values": "as above"}, {"step": "MoO2(acac)* → MoO(acac)* + O*", "values": "as above"}, {"step": "MoO(acac)* → MoO* + acac*", "values": "as above"}, {"step": "acac* → CH3C(O)CC(CH3)O* + H*", "times": "2", "values": "as above"}, {"step": "CH3C(O)CC(CH3)O* → CH3CCC(CH3)O* + O*", "times": "2", "rev-vdW-DF2": [-1.7, 0.3, 9.8, 10.3, 10.7], "r²SCAN+rVV10": [-1.89, 0.22, 10.7, 11.1, 11.3], "optB88-vdW": [0.32, 9.7, 10.2, 10.6], "RPBE": [-1.64, 0.47, 8.0, 8.9, 9.4], "bonds_at_the_saddle": "C–O 1.88 Å", "log10_prefactor": 13.0}, {"step": "CH3CCC(CH3)O* → CH3CCCCH3* + O*", "times": "2", "rev-vdW-DF2": [-1.42, 0.23, 10.9, 11.2, 11.5], "r²SCAN+rVV10": [-1.5, 0.27, 10.5, 11.0, 11.3], "optB88-vdW": [-1.4, 0.22, 11.0, 11.3, 11.6], "RPBE": [-1.36, 0.24, 10.8, 11.2, 11.5], "bonds_at_the_saddle": "C–O 1.80 Å", "log10_prefactor": 13.3}, {"step": "CH3CCCCH3* → CH3CCCCH2* + H*", "times": "2", "rev-vdW-DF2": [-0.1, 0.6, 7.8, 8.7, 9.3], "r²SCAN+rVV10": [-0.15, 0.62, 7.5, 8.5, 9.1], "optB88-vdW": [-0.08, 0.67, 7.0, 8.0, 8.8], "RPBE": [-0.01, 0.68, 6.9, 8.0, 8.7], "bonds_at_the_saddle": "C–H 1.60 Å", "log10_prefactor": 13.9}, {"step": "CH3CCCCH2* → CH3CCCCH* + H*", "times": "2", "rev-vdW-DF2": [-0.72, 0.41, 9.8, 10.4, 10.7], "r²SCAN+rVV10": [-0.86, 0.34, 10.6, 11.0, 11.2], "optB88-vdW": [-0.63, 0.53, 8.5, 9.3, 9.8], "RPBE": [-0.56, 0.56, 8.2, 9.0, 9.6], "bonds_at_the_saddle": "C–H 1.46 Å", "log10_prefactor": 13.9}, {"step": "CH3CCCCH* → CH2CCCCH* + H*", "times": "2", "rev-vdW-DF2": [0.05, 0.62, 7.6, 8.5, 9.2], "r²SCAN+rVV10": [0.02, 0.64, 7.3, 8.3, 9.0], "optB88-vdW": [0.07, 0.69, 6.9, 7.9, 8.7], "RPBE": [0.15, 0.73, 6.5, 7.6, 8.4], "bonds_at_the_saddle": "C–H 1.58 Å", "log10_prefactor": 14.0}, {"step": "CH2CCCCH* → CHCCCCH* + H*", "times": "2", "rev-vdW-DF2": [-0.5, 0.52, 8.6, 9.3, 9.8], "r²SCAN+rVV10": [-0.64, 0.45, 9.3, 9.9, 10.3], "optB88-vdW": [-0.39, 0.67, 7.0, 8.0, 8.7], "RPBE": [-0.34, 0.69, 6.8, 7.8, 8.5], "bonds_at_the_saddle": "C–H 1.46 Å", "log10_prefactor": 13.8}, {"step": "CHCCCCH* → CHCCC* + CH*", "times": "2", "rev-vdW-DF2": [-0.7, 0.53, 8.0, 9.0, 9.6], "r²SCAN+rVV10": [-0.81, 0.53, 8.1, 9.0, 9.7], "optB88-vdW": [-0.76, 0.51, 8.2, 9.1, 9.7], "RPBE": [-0.75, 0.52, 8.1, 9.0, 9.7], "bonds_at_the_saddle": "C–C 1.97 Å", "log10_prefactor": 13.6}, {"step": "CHCCC* → CHC* + C2*", "times": "2", "rev-vdW-DF2": [-0.93, 0.56, 7.3, 8.3, 9.0], "r²SCAN+rVV10": [-1.02, 0.61, 6.8, 7.9, 8.7], "optB88-vdW": [-0.99, 0.56, 7.4, 8.4, 9.1], "RPBE": [-0.98, 0.57, 7.2, 8.2, 9.0], "bonds_at_the_saddle": "C–C 1.91 Å", "log10_prefactor": 13.3}, {"step": "CHC* → C2* + H*", "times": "2", "rev-vdW-DF2": [-0.15, 1.0, 3.8, 5.5, 6.6], "r²SCAN+rVV10": [-0.21, 1.02, 3.6, 5.3, 6.5], "optB88-vdW": [-0.14, 1.05, 3.3, 5.1, 6.3], "RPBE": [-0.1, 1.05, 3.3, 5.0, 6.3], "bonds_at_the_saddle": "C–H 1.39 Å", "log10_prefactor": 14.3}, {"step": "MoO* → Mo(s) + O*, as at a kink, with no saddle by assumption", "values": "as above"}, {"step": "CH* → C* + H*", "times": "2", "values": "as above"}, {"step": "2 C* → C2*", "rev-vdW-DF2": [-0.13, 1.65, -4.3, -1.3, 0.9], "r²SCAN+rVV10": [-0.1, 1.72, -5.0, -1.9, 0.4], "optB88-vdW": [-0.21, -3.5, -0.6, 1.4], "RPBE": [-0.35, 1.39, -1.5, 1.1, 2.8], "bonds_at_the_saddle": "C–C 2.06 Å", "log10_prefactor": 13.2}, {"step": "2 H* → H2*, with no saddle by assumption", "times": "7", "values": "as above"}, {"step": "H2* → H2(g)", "times": "7", "values": "as above"}]}, "by_thermodynamics": {"about": "Each reactant's most favourable overall reaction by itself or with the film, whatever its rate, among the calculated solids and this network's gases, by rev-vdW-DF2's free energy at 300 °C.", "MoO2(acac)2": {"reaction": "22 Mo(s) + MoO2(acac)2(g) → 10 Mo2C(s) + 3 MoO2(s) + 7 H2(g)", "electronic energy, and free energy at 200, 300 and 400 °C with each gas at 1 bar, in eV": {"rev-vdW-DF2": [-9.83, -14.19, -14.71, -15.26], "r²SCAN+rVV10": [-9.15, -13.51, -14.02, -14.58], "optB88-vdW": [-9.86, -14.22, -14.74, -15.29], "RPBE": [-4.79, -9.15, -9.66, -10.22]}, "agreement": "The functionals agree on the sign at 300 °C, where they differ by up to 5.08 eV, or 38% of its mean size."}, "HCHO": {"reaction": "5/2 Mo(s) + HCHO(g) → Mo2C(s) + 1/2 MoO2(s) + H2(g)", "electronic energy, and free energy at 200, 300 and 400 °C with each gas at 1 bar, in eV": {"rev-vdW-DF2": [-2.58, -2.44, -2.37, -2.32], "r²SCAN+rVV10": [-2.65, -2.51, -2.45, -2.39], "optB88-vdW": [-2.64, -2.5, -2.44, -2.39], "RPBE": [-1.71, -1.51, -1.46]}}}, "decomposition_in_the_gas": {"method": "Single points in Gaussian bases in our DFT code, on PBE0-D3(BJ) structures, for the single steps that a search with the learned potential OrbMol-v2 found likeliest. Saddles have transition-state theory's rates, and bonds that break without one a ceiling, from rejoining at every collision. The rates are for 10 Pa of the vapour in 100 Pa of N2, and are forward ones alone, so less is lost where the products rejoin. Surfaces, chains and routes of several steps aren't counted, and can be far faster. Against 5 measured rates of silanes' and aluminium alkyls' eliminations at high pressure, the rates were off by a mean factor of 18.1 in ωB97M-V, 19.8 in PBE0-D3(BJ) and 86.0 in r²SCAN-D4. As free-energy barriers, in ωB97M-V, 8 differences between them of over 0.2 eV (0.68 on average) were 29% off, and 100% had the right sign. So ωB97M-V missed our pass mark (tenfold, with differences under 50% off and 85% right in sign). No transition metal's rate was checked, nor the slowing at low pressure. These rates aren't in the simulation.", "MoO2(acac)2": {"fastest_at_400_°C": "MoO2(acac)2 → MoO2(CH3C(O)CHC(CH2)O) + Hacac", "log10 of the calculated channels' forward rate per second at 200, 300 and 400 °C": {"ωB97M-V": [-7.6, -4.1, -1.4], "PBE0-D3(BJ)": [-6.2, -2.9, -0.6], "r²SCAN-D4": [-5.9, -2.7, -0.4], "ωB97M(2)": [-8.1, -4.5, -2.0], "CCSD(T)": [-8.0, -4.4, -1.9]}}, "HCHO": {"fastest_at_400_°C": "HCHO → CO + H2", "log10 of the calculated channels' forward rate per second at 200, 300 and 400 °C": {"ωB97M-V": [-27.2, -20.6, -16.0], "PBE0-D3(BJ)": [-26.6, -20.1, -15.5], "r²SCAN-D4": [-25.1, -18.9, -14.5], "ωB97M(2)": [-28.1, -21.3, -16.5], "CCSD(T)": [-27.1, -20.5, -15.9]}}}}, "simulated_growth": {"about": "Simulated every 25 °C. Growth is the metal's atoms a nm² in the last cycle, and counts from 0.15. It's unlimited, as in chemical vapour deposition, if it's over 30 or if a dose of the precursor by itself still deposits over a quarter as much after 200 to 1,900 s of it, on the shared steps, which lack any traps or routes that this cycle's add. That deposit may then still be changing, by tenfold or more. What one reactant deposits otherwise is named at about that share, and etching is a net loss of the metal. Such rates assume an endless supply of gas. Self-limited growth needn't be saturated, since the cycle may clear the residues that stop a reactant by itself. A window is where growth is self-limited, the metal's share of the deposit is within 9 at.% of the film's, the precursor doesn't go on depositing with its residues, and no foreign solid is named. One is named only if it's favoured at the end of every dose (in unlimited growth, of the precursor's), among the elements and the incomplete set of compounds, nearly all binary, that were calculated. The face also has to hold over one atom a nm² of each of its foreign elements, even if only in whole ligands, so a solid may be favoured within a window too. Of several, the one that gains most for each of its atoms is named, though another may be more stable. All four functionals put every checked deposition from a halide, a carbonyl or RuO4 too far uphill, by about half of its enthalpy's mean size, so a lack of growth, or etching, may be false even where they agree.", "doubt": "The precursor's carbon has no sink in the model's main runs, so any that stays shuts the face, and limits the growth by assumption. A lack of deposition by the precursor alone, or a window's upper end, is therefore no sign that it's stable. In the other limit, if its carbon can also become graphite with no barrier, which may be too easy, the precursor alone first goes on depositing at 625 °C in rev-vdW-DF2. Only bare C atoms and chains become graphite, so any other fragments can jam the face, and delay that by over 100 K. Near or below the simulated amounts of O*, DFT's layers rebuild the face or react, so their saturation is unsure, and a real face may go on reacting.", "rev-vdW-DF2": {"outcomes": {"50 to 200 °C": "no growth of Mo, with solid C favoured", "225 to 550 °C": "no growth of Mo, with solid MoO2 favoured", "575 °C": "no growth of Mo", "600 °C": "self-limited growth", "625 to 650 °C": "self-limited growth, with solid C favoured"}, "°C": [100, 150, 200, 250, 300, 350, 400], "Mo in a cycle": [0, 0, 0, 0, 0, 0, 0], "Mo from the precursor alone, with no sink for its carbon": [0, 0, 0, 0, 0, 0, 0], "C left in broken ligands by its first dose": [5.0, 6.1, 9.4, 9.3, 9.2, 9.0, 9.0], "at_400_°C_where_the_cycles_give_no_growth": {"left_on_each_nm2": {"O*": 14}}}, "r²SCAN+rVV10": {"outcomes": {"50 to 225 °C": "no growth of Mo, with solid C favoured", "250 to 650 °C": "no growth of Mo, with solid MoO2 favoured"}, "°C": [100, 150, 200, 250, 300, 350, 400], "Mo in a cycle": [0, 0, 0, 0, 0, 0, 0], "Mo from the precursor alone, with no sink for its carbon": [0, 0, 0, 0, 0, 0, 0], "Mo from the precursor alone, if its residues can form solids, and its carbon graphite, with no barrier": [0, 0.014, 0.014, 0, 0, 0, 0], "C left in broken ligands by its first dose": [5.1, 5.8, 9.4, 9.3, 9.3, 9.1, 9.0], "at_400_°C_where_the_cycles_give_no_growth": {"left_on_each_nm2": {"O*": 14}}}, "optB88-vdW": {"outcomes": {"50 to 200 °C": "no growth of Mo, with solid C favoured", "225 to 550 °C": "no growth of Mo, with solid MoO2 favoured", "575 °C": "no growth of Mo", "600 to 650 °C": "self-limited growth"}, "°C": [100, 150, 200, 250, 300, 350, 400], "Mo in a cycle": [0, 0, 0, 0, 0, 0, 0], "Mo from the precursor alone, with no sink for its carbon": [0, 0, 0, 0, 0, 0, 0], "Mo from the precursor alone, if its residues can form solids, and its carbon graphite, with no barrier": [0, 0.0066, 0, 0, 0, 0], "C left in broken ligands by its first dose": [5.7, 9.7, 9.6, 9.3, 9.1, 8.8, 8.9], "at_400_°C_where_the_cycles_give_no_growth": {"left_on_each_nm2": {"O*": 14}}}, "RPBE": {"outcomes": {"50 to 475 °C": "no growth of Mo, with solid C favoured", "500 to 650 °C": "no growth of Mo, with solid Mo2C favoured"}, "°C": [100, 150, 200, 250, 300, 350, 400], "Mo in a cycle": [0, 0, 0, 0, 0, 0, 0], "Mo from the precursor alone, with no sink for its carbon": [0, 0, 0, 0, 0, 0, 0], "Mo from the precursor alone, if its residues can form solids, and its carbon graphite, with no barrier": [0, 0, 0, 0, 0, 0, 0], "C left in broken ligands by its first dose": [5.4, 7.1, 6.7, 5.6, 4.7, 4.5, 4.4], "at_400_°C_where_the_cycles_give_no_growth": {"left_on_each_nm2": {"O*": 6.4, "C2*": 3.6, "C*": 0.49}}}, "rev-vdW-DF2, if every adsorbate crowds every other": {"50 to 250 °C": "no growth of Mo, with solid C favoured", "275 to 600 °C": "no growth of Mo, with solid MoO2 favoured", "625 to 650 °C": "no growth of Mo"}}, "one_simulated_cycle": {"about": "Cycle 29 of rev-vdW-DF2's simulation at 600 °C, on each nm². Only the largest amounts are given.", "doses": [{"dose": "MoO2(acac)2", "gases_given_off_less_taken_up": {"CO(g)": 15, "H2(g)": 10, "MoO2(acac)2(g)": -1.5}, "left_after_its_purge": {"O*": 7.5, "C*": 0.24, "C2*": 0.06}}, {"dose": "HCHO", "gases_given_off_less_taken_up": {"HCHO(g)": -210000, "H2(g)": 210000, "CO(g)": 210000, "C2H2(g)": 3.0, "CO2(g)": 0.063}, "left_after_its_purge": {"O*": 13}}]}, "simulated_window_up_to_400_°C": {"rev-vdW-DF2": "none", "r²SCAN+rVV10": "none", "optB88-vdW": "none", "RPBE": "none", "agreement": "No functional has one.", "rev-vdW-DF2, if every adsorbate crowds every other": "none", "solids_within_a_cycle": "At 600 °C rev-vdW-DF2 favours solid MoC after MoO2(acac)2, by 0.38 eV an atom; and MoO2 after HCHO, by 0.03 eV an atom. The model keeps such atoms on top, for another dose to remove, so a real film may be less pure, or that solid."}}